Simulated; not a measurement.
{"formula": "Ag2CrF6", "space_group": "P-1", "property": "magnetic moments under pressure", "method": {"name": "r²SCAN+U (U = 1 eV on Cr), from cells of slightly less and more volume with the shape and atoms relaxed, at 0 K", "program": "dft", "known_error": "In our tests of r²SCAN on three strongly magnetic metals, the net moment's fall with pressure was within 12% of the measured one in two of them, but three times too small in YFe₂, and in 29 crystals whose d ln m/d ln V was 1 or more, another meta-GGA found no magnetic order in half, and typically differed by a factor of two in the rest."}, "notes": ["The remaining notes are on the crystal's structure and ground state.", "r²SCAN+U can choose the wrong magnetic order, or give one to a crystal that really has none.", "With a U, an order of the d orbitals can distort a crystal far more than it really does."], "caution": "The crystal's structure or ground state is in some doubt; see the notes after the results.", "structure": {"cell": {"a": 4.797, "b": 4.957, "c": 5.663, "alpha": 108.83, "beta": 105.2, "gamma": 94.33}, "sites": [["Ag", "2i", 0.3634, 0.3655, 0.6413], ["Cr", "1a", 0, 0, 0], ["F", "2i", 0.1062, 0.7606, 0.7243], ["F", "2i", 0.2471, 0.3113, 0.0097], ["F", "2i", 0.2963, 0.9447, 0.2527]], "relaxed_in": "r²SCAN+U (U = 1 eV on Cr)", "starting_structure": "a calculated one, made by putting other elements into a structure from the Materials Project or the Crystallography Open Database and relaxing it with the learned potential PET-OMat"}, "values": {"log_moment_slope_with_log_volume": -0.77, "hydrostatic_bulk_modulus_GPa": 33.6}, "ground_state": {"method": "r²SCAN+U", "program": "dft", "energy_above_hull_meV_per_atom": 19, "magnetic_order": "ferromagnetic", "kind_of_order_is_decided_in_this_method": false}, "notes_on_the_results": {"notes": ["With 2% less and more volume (steps of 0.02 in ln V), and the shape and atoms relaxed, in the same magnetic order, the pressure changes by +0.68 and −0.67 GPa, which is a bulk modulus of 33.6 GPa. Each 1% of volume changes a by 0.62%, b by −0.16% and c by 0.90%, and the angles too.", "The integral of the spin density's size, which is 0.30 μB per atom, changes by +1.38% when squeezed and by −1.68% when stretched, so d ln m/d ln V is −0.77. The net moment doesn't change.", "The remaining notes are on the crystal's structure and ground state.", "The crystal's relaxation began in space group P-31m with 9 atoms in the primitive cell, and didn't keep that symmetry.", "The magnetic order is undecided, since the lowest states are too close to rank with confidence.", "The crystal comes out as a metal with its U, which suits insulators: a U favours moments, and an order of charges or orbitals that would open a gap can be missed."]}, "run_times": {"this_property": ["r²SCAN+U relaxation in a fixed cell, 11 runs (18 atoms, 440 k-points, spin-polarised): from 2.7 min (4 steps) to 5.6 min (6 steps) on 16 vCPUs (AMD EPYC), summing to 44 min."]}}